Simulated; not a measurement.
{"formula": "BaLaBiNiO6", "space_group": "P1", "property": "surface energy and band edges", "of": {"face": "(0 1 0)", "terminations": ["Ba, with O at 0.22 Å beneath it as cut", "O, with Bi at 0.73 Å beneath it as cut"]}, "method": {"name": "r²SCAN+U (U = 2.4 eV on Ni) on a slab", "program": "dft"}, "notes": ["The slab's two sides differ, so its energy and stress are their means, and any pair of numbers is in the order of the terminations.", "With a U, the d or f electrons at a face may have several states, and no other was sought.", "The slab is bare and stoichiometric. A learned potential (PET-OMat) chose its cut.", "The values leave out spin–orbit coupling.", "The remaining notes are on the crystal's structure and ground state.", "In our tests on oxides of divalent Mn or Ni, the gap in r²SCAN with a U was mostly too narrow, by up to 1.8 eV.", "r²SCAN+U can choose the wrong magnetic order, or give one to a crystal that really has none."], "caution": "Some of these results are doubtful; see the notes after them.", "structure": {"cell": {"a": 5.783, "b": 5.785, "c": 5.802, "alpha": 119.53, "beta": 119.63, "gamma": 90.36}, "sites": [["Ba", "1a", 0, 0, 0], ["La", "1a", 0.4877, 0.5181, 0.0034], ["Bi", "1a", 0.7516, 0.2515, 0.5027], ["Ni", "1a", 0.2499, 0.7521, 0.5026], ["O", "1a", 0.0493, 0.4485, 0.4939], ["O", "1a", 0.0517, 0.5197, 0.0062], ["O", "1a", 0.4772, 0.9534, 0.9995], ["O", "1a", 0.4914, 0.0972, 0.5899], ["O", "1a", 0.5337, 0.5333, 0.4648], ["O", "1a", 0.9302, 0.9258, 0.462]], "relaxed_in": "r²SCAN+U (U = 2.4 eV on Ni)", "starting_structure": "a calculated one from the Alexandria database", "slab": {"atoms": 100, "thickness_A": 23.8, "surface_cell": {"a": 5.78, "b": 10.09, "gamma": 89.7}}}, "values": {"mean_surface_energy_J_per_m2": null, "ionisation_energy_eV": null, "electron_affinity_eV": null}, "ground_state": {"method": "r²SCAN+U", "program": "dft", "energy_above_hull_meV_per_atom": 33, "magnetic_order": "antiferromagnetic"}, "notes_on_the_results": {"notes": ["As cut, the slab has an electric field inside, from a polar cut or from charge that passes between its sides, and it wasn't relaxed. Another termination of this face needn't have one. Such a field tilts a slab's levels, and makes its energy depend on its thickness. So its figures are unreliable, and none is given as a value.", "The cut breaks 17.1 Ba–O (2.62 to 3.12 Å), 6.9 Bi–O (2.11 to 2.12 Å), 3.4 La–O (3.26 Å) and 3.4 Ni–O (2.11 Å) bonds per nm², besides 6.9 La–O (3.35 to 3.39 Å) contacts, for the two new faces together.", "The remaining notes are on the crystal's structure and ground state.", "The crystal's relaxation began in space group Cm with 10 atoms in the primitive cell, and didn't keep that symmetry."], "on_the_method": {"known_error": "None applies, since it gives no value."}}, "run_times": {"this_property": ["The learned potential PET-OMat, first guess at the structure, which DFT may not use (20 atoms): 8 s on 4 vCPUs (AMD EPYC).", "The learned potential PET-OMat, screening and relaxations of candidate slabs, 6 runs (at most 96 atoms): from 53 s (1 face) to 4.3 min (12 faces) on 16 vCPUs (AMD EPYC), summing to 11 min.", "r²SCAN+U single point, 29 runs (spin-polarised): from 11 s (20 atoms, 48 k-points) to 16 min (100 atoms, 49 k-points, cell with vacuum) on 16 vCPUs, summing to 1.9 h.", "r²SCAN+U single point, 9 runs (spin-polarised, cell with vacuum): from 7.0 min (120 atoms, 50 k-points) to 31 min (100 atoms, 60 k-points) on 32 vCPUs, summing to 3.0 h.", "r²SCAN+U relaxation in a fixed cell, 6 runs (spin-polarised, cell with vacuum): from 1.8 min (60 atoms, 6 k-points, 7 steps) to 25 min (80 atoms, 28 k-points, 5 steps) on 16 vCPUs (Intel Xeon), summing to 57 min.", "r²SCAN+U relaxation in a fixed cell, 2 runs (28 k-points, spin-polarised, cell with vacuum): 15 min (100 atoms, 4 steps) and 17 min (120 atoms, 7 steps) on 32 vCPUs (Intel Xeon).", "r²SCAN+U single point with band energies (100 atoms, 60 k-points, bands at 22 k-points, spin-polarised, cell with vacuum): 45 min on 32 vCPUs (Intel Xeon).", "r²SCAN+U single point with band energies (20 atoms, 24 k-points, bands at 1 k-point, spin-polarised): 41 s on 4 vCPUs (Intel Xeon).", "r²SCAN+U single point with band energies (100 atoms, 15 k-points, bands at 22 k-points, spin-polarised, cell with vacuum): 16 min on 16 vCPUs (Intel Xeon).", "HSE06 single point with band energies (20 atoms, 24 k-points, bands at 1 k-point, spin-polarised): 54 s on 16 vCPUs (Intel Xeon).", "HSE06 single point (60 atoms, 8 k-points, spin-polarised, cell with vacuum): 8.8 min on 16 vCPUs (AMD EPYC).", "HSE06 single point (80 atoms, 8 k-points, spin-polarised, cell with vacuum): 19 min on 32 vCPUs (Intel Xeon).", "Together these used 201 vCPU-hours.", "These runs were for 8 cuts of its faces together."]}}